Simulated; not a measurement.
{"formula": "CaInNpCl6", "space_group": "P-31c", "property": "band gap", "method": {"name": "HSE06, without phonons or spin–orbit coupling", "program": "dft", "known_error": "We have no test on such magnets, and in our tests on four magnetic dioxides of actinides HSE06 missed the measured gap by 0.3 eV on average."}, "notes": ["The least direct gap is taken within one spin.", "HSE06's band edges were sought on its k-mesh, at points where the ground state's bands lie at or near their edges, and where its own levels pointed to a narrower gap. So a place that symmetry doesn't fix is usually taken from those bands, and is only rough.", "Spin–orbit coupling, which is left out, splits a partly filled f shell, and may change this gap markedly.", "Coordinates of k are in the reciprocal axes of the conventional cell.", "The remaining notes are on the crystal's structure and ground state.", "A partly filled 5f shell has several states in r²SCAN, and a calculation can end in one that is up to 0.1 eV per atom above the lowest, with another gap and another ranking of the magnetic orders.", "The ground state's moments on neptunium are the spins alone, without the orbital moments that spin–orbit coupling brings. The real moments on neptunium, and their order, may be quite different, or they may vanish.", "r²SCAN puts the filled 5f levels of neptunium too high and the empty ones too low, so the real gap may be much wider than r²SCAN's, as it was by 1.5 to 2 eV in our tests of three dioxides.", "r²SCAN+rVV10 can choose the wrong magnetic order, or give one to a crystal that really has none."], "caution": "The crystal's structure or ground state is in some doubt; see the notes after the results.", "values": {"band_gap_eV": 3.83, "gap_type": "indirect, but nearly direct", "valence_top_at": "near k = (0.17, 0.06, 0)", "conduction_bottom_at": "M", "least_direct_gap_eV": 3.85, "least_direct_gap_at": "near k = (0.17, 0.06, 0)", "band_gap_with_spin_orbit_eV": null}, "structure": {"cell": {"a": 7.233, "c": 12.639}, "sites": [["Ca", "2c", "1/3", "2/3", 0.25], ["In", "2b", 0, 0, 0], ["Np", "2d", "2/3", "1/3", 0.25], ["Cl", "12i", -0.0026, 0.3676, 0.6315]], "relaxed_in": "r²SCAN+rVV10", "starting_structure": "a calculated one from the Alexandria database"}, "ground_state": {"method": "r²SCAN+rVV10", "program": "dft", "energy_above_hull_meV_per_atom": 85, "band_gap_eV": 1.97, "band_gap_with_spin_orbit_eV": 1.78, "magnetic_order": "ferromagnetic", "kind_of_order_is_decided_in_this_method": false}, "notes_on_the_results": {"notes": ["Both edges belong to the majority spin.", "HSE06 with spin–orbit coupling isn't set up here for magnets. The change that the coupling makes in r²SCAN+rVV10 would leave a gap of 3.65 eV, but what it does to this partly filled shell there needn't hold in HSE06.", "The remaining notes are on the crystal's structure and ground state.", "The magnetic order is undecided, since the lowest states are too close to rank with confidence. The spins lie 7.2 Å or more apart and hardly couple, so they would be paramagnetic at all but the lowest temperatures."]}, "run_times": {"this_property": ["HSE06 single point with band energies (18 atoms, 18 k-points, bands at 5 k-points, spin-polarised): 6.8 min on 16 vCPUs (Intel Xeon).", "HSE06 single point with band energies (18 atoms, 18 k-points, bands at 5 k-points, spin-polarised): 5.5 min on 32 vCPUs (Intel Xeon).", "PBEsol+U single point, 2 runs (18 atoms, 2×2×2 k-mesh, spin-polarised): 21 to 56 s each on 4 vCPUs (Intel Xeon).", "PBEsol+U search for the lowest filling of the orbitals (18 atoms, 2×2×2 k-mesh, spin-polarised, light settings): 44 s on 4 vCPUs (Intel Xeon).", "Together these used 4.9 vCPU-hours."]}}